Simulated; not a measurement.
{"formula": "AgH3C5O3S", "space_group": "P-1", "property": "large polarons", "method": {"name": "r²SCAN, by Fröhlich's model and Feynman's solution of it, from the band masses, the Born charges and the vibrations at Γ", "program": "dft", "known_error": "In our tests on six simple semiconductors and halides, the electrons' coupling lay within 20% of the value that follows from measurements in five (listed by Devreese, arXiv:cond-mat/0004497) and was half of it in CuCl (whose measured phonon we took from memory), and holes, edges of d or f bands and compounds of Pb, Bi or Po weren't tested."}, "notes": ["Masses are in electron masses, at the polar phonons' energy from each band edge, and α is the Fröhlich coupling. The model leaves out short-range forces, which can trap a carrier whatever its α.", "Here k is in the reciprocal vectors of the cell that is given.", "The remaining notes are on the crystal's structure and ground state.", "r²SCAN puts Cu's and Ag's filled d levels too high, so such a compound's gap is typically 0.6 to 1.1 eV too narrow, and can close."], "values": {"electron_frohlich_coupling": 5.03, "electron_polaron_binding_meV": 157, "electron_polaron_mass_m_e": null, "hole_frohlich_coupling": 4.53, "hole_polaron_binding_meV": 137, "hole_polaron_mass_m_e": 9.7, "mean_longitudinal_polar_phonon_meV": 29}, "structure": {"cell": {"a": 5.16, "b": 7.613, "c": 7.702, "alpha": 94.37, "beta": 106.73, "gamma": 94}, "sites": [["Ag", "2i", 0.205, 0.2636, 0.4026], ["H", "2i", 0.3083, 0.4316, 0.9767], ["H", "2i", 0.4026, 0.7066, 0.763], ["H", "2i", 0.4575, -0.0069, 0.2986], ["C", "2i", 0.0156, 0.2096, 0.8893], ["C", "2i", 0.0781, 0.9619, 0.0782], ["C", "2i", 0.2453, 0.3016, 1.0053], ["C", "2i", 0.3219, 0.0576, 0.1932], ["C", "2i", 0.4027, 0.2258, 0.1576], ["O", "2i", -0.0045, 0.5224, 0.3002], ["O", "2i", 0.1302, 0.8173, 0.4638], ["O", "2i", 0.432, 0.6797, 0.3145], ["S", "2i", 0.1493, 0.6937, 0.3122]], "relaxed_in": "r²SCAN", "starting_structure": "a measured one from the Crystallography Open Database"}, "ground_state": {"method": "r²SCAN", "program": "dft", "energy_above_hull_meV_per_atom": 251, "magnetic_order": "none"}, "notes_on_the_results": {"notes": ["ε∞ is 3.37 and ε₀ is 5.10, and 1/ε∞ − 1/ε₀, as a mean over directions, is 0.103. The longitudinal polar modes that screen most lie between 11 and 147 meV. One mean stands for them only roughly.", "Electrons, at the zone-boundary point k = (0, 0.5, 0): the conductivity mass is 4.5, and α uses ⟨√m⟩² = 4.1. Summed over the polar modes, α is 5.03, and with a mean phonon of 29 meV the length √(ħ/2mω) is 5.7 Å. The polaron is bound by 157 meV, and its mass is 21. With the band's anisotropy, the coupling adds to the polaron's mass, to first order, as α = 5.65 would in a round band. By direction and band, the masses run from about 2.4 to 9.8 or more, so one mass stands for them only roughly. The polaron's mass counts as no value, since at so strong a coupling it rises steeply with any error in α, and the carrier may trap itself.", "Holes, at the zone-boundary point k = (−0.5, 0.5, 0.5): the conductivity mass is 2.6, and α uses ⟨√m⟩² = 3.0. Summed over the polar modes, α is 4.53, and with a mean phonon of 28 meV the length √(ħ/2mω) is 6.7 Å. The polaron is bound by 137 meV, and its mass is 9.7. With the band's anisotropy, the coupling adds to the polaron's mass, to first order, as α = 5.22 would in a round band. By direction and band, the masses run from about 1.2 to 7.8 or more, so one mass stands for them only roughly.", "Each band within 0.12 eV of an edge is calculated out to 0.4 Å⁻¹ from it, and interpolated smoothly between the calculated directions. The conductivity mass is from the carriers' mean squared speed in those bands, by Boltzmann's weights. Their kT is set to two fifths of the phonons' energy, so that a parabolic band's current would be carried at that energy.", "For the coupling and the range of masses, a band is taken as a parabola in each direction, which understates α and the polaron's mass where it flattens further out. Where it doesn't reach the phonons' energy, the parabola is fitted where it comes nearest to that, and is rough. In the coupling, a split-off band counts by its Boltzmann factor at 300 K, or is left out if it's over 0.04 eV away and flat in some direction. A polaron's mass is the conductivity mass times the factor that Feynman's whole solution gives for the ellipsoid that best fits its band."]}, "run_times": {"this_property": ["r²SCAN DFPT Γ-point phonons, permittivity and Born charges with their ground state (26 atoms, 60 k-points, further k-points of its own for the field's response): 80 s on 16 vCPUs (Intel Xeon).", "r²SCAN single point with band energies, 2 runs (26 atoms, 40 k-points, bands at 189 k-points): 10 to 17 s each on 16 vCPUs.", "Together these used 29 vCPU-minutes."]}}